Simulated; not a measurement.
{"formula": "Zn(BH4)2", "space_group": "I4_122", "property": "electric field gradients and quadrupole couplings", "method": {"name": "r²SCAN", "program": "dft", "known_error": "In our tests on 74 crystals, 83 quadrupole couplings of various elements lay typically 10% from the measured ones, and within 25% four times in five, though small ones can be far off."}, "notes": ["The gradients are for atoms at rest. Vzz is the tensor's principal value of largest size. A coupling is the size of eQVzz/h, for the isotope's tabulated quadrupole moment Q (Stone, IAEA, INDC(NDS)-0833, 2021). A site's number counts its element's sites in the structure's order.", "Our tests had no ²H.", "The remaining notes are on the crystal's structure and ground state.", "The gap in r²SCAN is typically 20 to 30% too narrow, by our tests."], "caution": "The crystal's structure or ground state is in some doubt; see the notes after the results.", "structure": {"cell": {"a": 6.863, "c": 12.187}, "sites": [["Zn", "4a", 0, 0, 0], ["B", "8f", 0.9356, 0.25, 0.125], ["H", "16g", 0.0474, 0.2479, 0.2044], ["H", "16g", 0.1085, 0.6673, 0.3874]], "relaxed_in": "r²SCAN", "starting_structure": "a calculated one from the Materials Project"}, "values": {"sites": {"Zn": {"Vzz_1e21_V_per_m2": 1.54, "asymmetry": 0.75, "isotope": "67Zn", "quadrupole_coupling_size_MHz": 4.53, "highest_NQR_line_MHz": 1.25}, "B": {"Vzz_1e21_V_per_m2": 0.96, "asymmetry": 0.42, "Vzz_axis": "at 76° to the line to its nearest atom, an H", "isotope": "11B", "quadrupole_coupling_size_MHz": 0.945, "highest_NQR_line_MHz": 0.486}, "H1": {"Vzz_1e21_V_per_m2": 1.62, "asymmetry": 0.33, "isotope": "2H", "quadrupole_coupling_size_MHz": 0.112, "highest_NQR_line_MHz": 0.093}, "H2": {"Vzz_1e21_V_per_m2": 1.84, "asymmetry": 0.12, "isotope": "2H", "quadrupole_coupling_size_MHz": 0.127, "highest_NQR_line_MHz": 0.099}}}, "ground_state": {"method": "r²SCAN", "program": "dft", "energy_above_hull_meV_per_atom": 6, "magnetic_order": "none"}, "notes_on_the_results": {"notes": ["By Löwdin's projections, B's p orbital along the axis of Vzz holds 0.93 electrons, and the two across it 0.97 each on average. These counts move charge from anions to cations, so they compare only between sites with like neighbours, and to about 0.03 electron. In our tests an imbalance of under 0.2 electron followed the gradient poorly.", "The remaining notes are on the crystal's structure and ground state.", "Learned potentials relaxed some other structures of this formula and put them higher, and DFT didn't calculate them, so one may still be lower."]}, "run_times": {"this_property": ["r²SCAN single point with electric field gradients (22 atoms, 147 k-points): 9 s on 4 vCPUs (Intel Xeon).", "r²SCAN single point (22 atoms, 147 k-points): 17 s on 4 vCPUs (Intel Xeon).", "Together these used 1.7 vCPU-minutes."]}}